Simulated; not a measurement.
{"formula": "PtGeSe", "space_group": "Pca2_1", "property": "spin–orbit splittings at the band edges", "method": {"name": "r²SCAN with spin–orbit coupling", "program": "dft", "known_error": "In our tests on 11 semiconductors with no atom heavier than tellurium, r²SCAN's split-off energies were typically 5% under the measured ones (in Carrier and Wei, arXiv:cond-mat/0403409), while its gaps are usually too narrow, and its spin splittings have had only one test against measurement (Sakano et al., arXiv:1205.3005)."}, "notes": ["The bands, and so the gap, were made self-consistent with spin–orbit coupling, with no atom moved.", "Coordinates of k are in the reciprocal axes of the conventional cell."], "structure": {"cell": {"a": 6.054, "b": 6.111, "c": 6.025}, "sites": [["Pt", "4a", -0.0095, 0.2605, 0], ["Ge", "4a", 0.1177, 0.6253, 0.1212], ["Se", "4a", 0.1166, 0.1368, 0.3886]], "relaxed_in": "r²SCAN", "starting_structure": "a measured one from the Crystallography Open Database"}, "values": {"r²SCAN_gap_without_the_coupling_eV": 0.61, "r²SCAN_gap_with_the_coupling_eV": 0.6, "valence_top_at": "near k = (0.39, 0.38, 0)", "conduction_bottom_at": "near k = (0.42, 0.5, 0.41)", "valence_spin_splitting_meV": 57, "conduction_spin_splitting_meV": 81}, "ground_state": {"method": "r²SCAN", "program": "dft", "energy_above_hull_meV_per_atom": 0, "magnetic_order": "none"}, "notes_on_the_results": {"notes": ["Without the coupling, neither edge is a threefold level that lies clear of the other bands, so no split-off energy is given.", "Spins at the valence edge: the band's two branches lie 57 meV apart. The edge lies 0.175 Å⁻¹ from the zone-boundary point k = (0.5, 0.5, 0), where time reversal makes them meet, and 220 meV higher than the band there. That is more than the splitting, so the edge has been moved by something else, and no linear coefficient describes it. Close to that point the band's branches part by 2αk, with α of 1.47 eV Å along [1 0 0] and next to nothing across it, which doesn't count as the edge's.", "Spins at the conduction edge: the band's two branches lie 81 meV apart. The edge lies 0.130 Å⁻¹ from the zone-boundary point k = (0.5, 0.5, 0.5), where time reversal makes them meet, and 386 meV lower than the band there. That is more than the splitting, so the edge has been moved by something else, and no linear coefficient describes it.", "The remaining notes are on the crystal's structure and ground state.", "At its size, the gap in r²SCAN is typically 20 to 40% too narrow, by our tests, and can be under half the real one."]}, "run_times": {"this_property": ["r²SCAN+SOC single point with band energies (12 atoms, 96 k-points, with a search for the band edges over many further k-points): 64 s on 16 vCPUs (AMD EPYC)."]}}